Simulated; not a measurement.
{"film": "amorphous Ga–Zn oxide (Ga:Zn = 5:1)", "defect": "none", "method": "Plane-wave PAW DFT in VASP 6.6.1, with the potentials In_d, Ga_d_GW, Zn, O and H, at 450 eV, in a periodic amorphous cell of about 72 metal atoms, made self-consistent at the one k-point (¼, ¼, ¼). Each run begins with a rough one in PBEsol, which in a charged cell gives a BRMIX warning, as it starts from neutral atoms. Every run is a single point at a structure that r²SCAN relaxed in our DFT code, in a cell that a learned potential had quenched. The O K edge is the absorption of X-rays by one O's 1s electron, in the dipole approximation, as the mean of three polarisations. The cell is made self-consistent, without spin, with a whole 1s electron or half of one taken from that O and from the cell, in the meta-GGA r²SCAN or LAK. With that density held, the empty levels are found at four special k-points. A line's energy is its level, plus the cost in total energy of the whole hole in the same functional, plus one constant for each method, which puts crystalline ZnO's highest peak at 537.6 eV, the median of seven published spectra, which span 1.1 eV. Lines are Gaussians, 1 eV wide at half height, and there are no vibrations or excitations of a second electron. Everything is for 528 to 548 eV. The edge is where the cross-section first reaches 0.25 Mb, the mean energy is weighted by it, and a peak is a maximum that stands out by 3% of the highest. An initial-state shift is the depth of r²SCAN's 1s level with no hole, less the mean in the perfect cell. The O were drawn at random. In, Ga and Zn count as bonded to O within 2.65, 2.35 and 2.5 Å, and to H within 2.45, 2.2 and 2.25, and H to O within 1.3.", "film's_making": "The film is modelled by 8 cubic, periodic and stoichiometric cells of 174 atoms, with no surface and no hydrogen of their own. A learned potential cooled each from a melt, at 10 K/ps from 1,900 to 700 K, at no pressure. r²SCAN relaxed the cells to zero pressure, though a cube keeps a shear stress of about 1 GPa, and aged them: it put a vacancy (neutral, and +2) or a proton at each O, or a hydride beside each metal atom, relaxed, undid that and relaxed again, and kept any form that was over 0.04 eV lower with no O–O or metal–metal bond. A wider search can still find lower ones. A sputtered or ALD film isn't made so, and its structure may differ.", "known_errors": "At three sites in r²SCAN with a whole hole, a 3×3×3 mesh in place of the four k-points changed the cross-section by 1% on average, and moved the edge and peaks by at most 0.1 eV, though a faint peak can come or go. No larger cell was tried, and no second code has repeated a spectrum.", "lab_check": "Six measured peaks of crystalline β-Ga₂O₃, In₂O₃ and Mg(OH)₂ were compared with our nearest ones. On the scale that we had fixed beforehand, from the highest peaks of ZnO and MgO, r²SCAN's with a whole hole were 1.0 eV off on average, or 30% of the peaks' spacing, which misses our bar of 15%. That matched different peaks of MgO, so after seeing the spectra we set the scale here on ZnO alone. On it the miss is 0.5 eV (15%) with a whole hole in either functional, which is no fresh test. Half a hole does as well on the oxides, but gives no separate first peak in the hydroxide. The heights weren't checked, and we found no measured spectrum of a film like these or of a defect.", "series": "O K edges: perfect cells of amorphous Ga–Zn oxide (Ga:Zn = 5:1)", "cell": {"name": "cell 6", "atoms": "Ga60 Zn12 O102", "side_Å": 12.78, "film's_density_g/cm³": 5.2}, "atoms": [{"O": "atom 110", "neighbours_(and_how_many_O_each_metal_has)": "Ga at 1.82 Å (4 O), Ga at 1.95 Å (4 O), Zn at 1.99 Å (4 O)", "initial-state_shift_in_r²SCAN_eV": -0.06, "cross-section_in_Mb_at_every_0.5_eV_from_528_eV": {"r²SCAN, whole hole": "0.00 0.00 0.00 0.00 0.00 0.00 0.01 0.06 0.14 0.37 0.79 1.01 1.00 0.99 0.98 0.88 0.72 0.77 0.79 0.68 0.59 0.58 0.62 0.68 0.63 0.57 0.59 0.59 0.56 0.49 0.42 0.35 0.30 0.27 0.30 0.34 0.41 0.48 0.46 0.42 0.39"}, "peaks_in_eV_(and_Mb)": {"r²SCAN, whole hole": "533.6 (1.02), 536.8 (0.81), 539.5 (0.68), 541.3 (0.60), 546.6 (0.48)", "r²SCAN, half a hole": "534.9 (1.10), 536.6 (1.02), 539.3 (0.82), 546.2 (0.53)", "LAK, whole hole": "533.5 (1.00), 536.7 (0.76), 539.5 (0.63), 546.6 (0.49)"}, "edge_eV": {"r²SCAN, whole hole": 532.3, "r²SCAN, half a hole": 532.23, "LAK, whole hole": 532.2}, "mean_energy_eV": {"r²SCAN, whole hole": 538.77, "r²SCAN, half a hole": 539.16, "LAK, whole hole": 538.72}}, {"O": "atom 84", "neighbours_(and_how_many_O_each_metal_has)": "Zn at 1.89 Å (3 O), Ga at 1.91 Å (5 O), Ga at 1.94 Å (6 O)", "initial-state_shift_in_r²SCAN_eV": -1.05, "cross-section_in_Mb_at_every_0.5_eV_from_528_eV": {"r²SCAN, whole hole": "0.00 0.00 0.00 0.00 0.00 0.01 0.03 0.09 0.21 0.38 0.59 0.85 1.00 0.89 0.67 0.64 0.66 0.69 0.77 0.73 0.67 0.67 0.67 0.75 0.82 0.83 0.82 0.81 0.70 0.56 0.49 0.45 0.42 0.34 0.28 0.27 0.28 0.30 0.32 0.30 0.27"}, "peaks_in_eV_(and_Mb)": {"r²SCAN, whole hole": "534.0 (1.00), 537.1 (0.78), 540.3 (0.84), 546.9 (0.32)", "r²SCAN, half a hole": "534.1 (0.91), 537.0 (0.86), 541.3 (1.09)", "LAK, whole hole": "534.0 (0.95), 537.0 (0.76), 541.4 (0.80), 546.8 (0.31)"}, "edge_eV": {"r²SCAN, whole hole": 532.12, "r²SCAN, half a hole": 532.2, "LAK, whole hole": 532.02}, "mean_energy_eV": {"r²SCAN, whole hole": 538.88, "r²SCAN, half a hole": 539.33, "LAK, whole hole": 538.83}}, {"O": "atom 72", "neighbours_(and_how_many_O_each_metal_has)": "Ga at 1.85 Å (4 O), Ga at 1.85 Å (4 O), Zn at 1.99 Å (5 O)", "initial-state_shift_in_r²SCAN_eV": -0.06, "cross-section_in_Mb_at_every_0.5_eV_from_528_eV": {"r²SCAN, whole hole": "0.00 0.00 0.00 0.00 0.00 0.00 0.00 0.02 0.07 0.16 0.39 0.74 0.99 1.02 0.88 0.79 0.84 0.92 0.94 0.96 1.00 1.01 0.90 0.73 0.59 0.50 0.46 0.43 0.40 0.36 0.36 0.38 0.41 0.44 0.43 0.41 0.39 0.35 0.30 0.27 0.28"}, "peaks_in_eV_(and_Mb)": {"r²SCAN, whole hole": "534.3 (1.04), 538.3 (1.02), 544.6 (0.44)", "r²SCAN, half a hole": "534.5 (0.91), 538.7 (1.29), 544.5 (0.54)", "LAK, whole hole": "534.3 (1.00), 538.3 (0.99), 544.7 (0.43)"}, "edge_eV": {"r²SCAN, whole hole": 532.75, "r²SCAN, half a hole": 532.82, "LAK, whole hole": 532.71}, "mean_energy_eV": {"r²SCAN, whole hole": 538.84, "r²SCAN, half a hole": 539.32, "LAK, whole hole": 538.8}}, {"O": "atom 95", "neighbours_(and_how_many_O_each_metal_has)": "Ga at 1.85 Å (4 O), Ga at 1.89 Å (5 O), Ga at 2.06 Å (6 O)", "initial-state_shift_in_r²SCAN_eV": -0.42, "cross-section_in_Mb_at_every_0.5_eV_from_528_eV": {"r²SCAN, whole hole": "0.00 0.00 0.00 0.00 0.00 0.00 0.01 0.04 0.12 0.27 0.51 0.84 1.13 1.12 0.95 0.88 0.78 0.68 0.72 0.84 0.91 0.86 0.73 0.64 0.57 0.53 0.56 0.56 0.49 0.45 0.49 0.55 0.49 0.37 0.28 0.22 0.21 0.22 0.26 0.29 0.29"}, "peaks_in_eV_(and_Mb)": {"r²SCAN, whole hole": "534.2 (1.16), 538.0 (0.91), 541.2 (0.57), 543.5 (0.55)", "r²SCAN, half a hole": "535.3 (1.10), 538.0 (1.09), 541.0 (0.77), 543.2 (0.72)", "LAK, whole hole": "534.2 (1.14), 537.8 (0.85), 541.4 (0.54), 543.5 (0.54)"}, "edge_eV": {"r²SCAN, whole hole": 532.45, "r²SCAN, half a hole": 532.6, "LAK, whole hole": 532.41}, "mean_energy_eV": {"r²SCAN, whole hole": 538.57, "r²SCAN, half a hole": 539.03, "LAK, whole hole": 538.53}}, {"O": "atom 89", "neighbours_(and_how_many_O_each_metal_has)": "Ga at 1.83 Å (4 O), Ga at 1.88 Å (5 O), Zn at 2.04 Å (5 O), Ga at 2.13 Å (5 O)", "initial-state_shift_in_r²SCAN_eV": -0.02, "cross-section_in_Mb_at_every_0.5_eV_from_528_eV": {"r²SCAN, whole hole": "0.00 0.00 0.00 0.00 0.00 0.00 0.00 0.00 0.02 0.07 0.18 0.41 0.78 1.12 1.33 1.27 1.00 0.74 0.59 0.59 0.66 0.72 0.72 0.75 0.81 0.82 0.82 0.76 0.66 0.57 0.51 0.48 0.42 0.36 0.33 0.31 0.30 0.31 0.32 0.33 0.36"}, "peaks_in_eV_(and_Mb)": {"r²SCAN, whole hole": "535.1 (1.34), 540.2 (0.82)", "r²SCAN, half a hole": "535.5 (1.29), 540.9 (1.04)", "LAK, whole hole": "535.0 (1.29), 540.0 (0.78)"}, "edge_eV": {"r²SCAN, whole hole": 533.19, "r²SCAN, half a hole": 533.23, "LAK, whole hole": 533.15}, "mean_energy_eV": {"r²SCAN, whole hole": 539.16, "r²SCAN, half a hole": 539.62, "LAK, whole hole": 539.15}}, {"O": "atom 143", "neighbours_(and_how_many_O_each_metal_has)": "Ga at 1.83 Å (4 O), Ga at 1.92 Å (5 O), Ga at 2.05 Å (5 O)", "initial-state_shift_in_r²SCAN_eV": -0.1, "cross-section_in_Mb_at_every_0.5_eV_from_528_eV": {"r²SCAN, whole hole": "0.00 0.00 0.00 0.00 0.00 0.00 0.00 0.02 0.07 0.17 0.40 0.81 1.21 1.28 1.18 1.05 0.97 0.92 0.87 0.80 0.70 0.56 0.44 0.47 0.55 0.55 0.51 0.46 0.40 0.36 0.34 0.35 0.38 0.44 0.53 0.57 0.53 0.43 0.38 0.38 0.37"}, "peaks_in_eV_(and_Mb)": {"r²SCAN, whole hole": "534.3 (1.29), 540.2 (0.56), 545.5 (0.57)", "r²SCAN, half a hole": "535.4 (1.32), 539.8 (0.68), 545.5 (0.66)", "LAK, whole hole": "534.4 (1.26), 540.3 (0.53), 545.5 (0.57)"}, "edge_eV": {"r²SCAN, whole hole": 532.73, "r²SCAN, half a hole": 532.87, "LAK, whole hole": 532.72}, "mean_energy_eV": {"r²SCAN, whole hole": 538.87, "r²SCAN, half a hole": 539.28, "LAK, whole hole": 538.85}}, {"O": "atom 86", "neighbours_(and_how_many_O_each_metal_has)": "Ga at 1.81 Å (4 O), Ga at 1.96 Å (5 O), Ga at 2.00 Å (5 O)", "initial-state_shift_in_r²SCAN_eV": 0.01, "cross-section_in_Mb_at_every_0.5_eV_from_528_eV": {"r²SCAN, whole hole": "0.00 0.00 0.00 0.00 0.00 0.00 0.00 0.02 0.07 0.16 0.35 0.72 1.16 1.32 1.24 1.01 0.69 0.56 0.57 0.57 0.61 0.68 0.70 0.72 0.73 0.75 0.71 0.66 0.62 0.51 0.42 0.42 0.45 0.46 0.41 0.36 0.32 0.29 0.26 0.26 0.30"}, "peaks_in_eV_(and_Mb)": {"r²SCAN, whole hole": "534.5 (1.32), 540.5 (0.75), 544.3 (0.47)", "r²SCAN, half a hole": "535.1 (1.43), 540.7 (0.92)", "LAK, whole hole": "534.5 (1.28), 540.6 (0.72), 544.3 (0.45)"}, "edge_eV": {"r²SCAN, whole hole": 532.77, "r²SCAN, half a hole": 532.85, "LAK, whole hole": 532.75}, "mean_energy_eV": {"r²SCAN, whole hole": 538.88, "r²SCAN, half a hole": 539.31, "LAK, whole hole": 538.87}}, {"O": "atom 144", "neighbours_(and_how_many_O_each_metal_has)": "Ga at 1.87 Å (4 O), Ga at 1.89 Å (4 O), Ga at 1.91 Å (4 O)", "initial-state_shift_in_r²SCAN_eV": 0.76, "cross-section_in_Mb_at_every_0.5_eV_from_528_eV": {"r²SCAN, whole hole": "0.00 0.00 0.00 0.00 0.00 0.00 0.00 0.00 0.02 0.06 0.15 0.37 0.80 1.19 1.40 1.34 1.09 0.98 1.01 1.02 0.95 0.81 0.67 0.58 0.50 0.45 0.44 0.48 0.49 0.44 0.38 0.36 0.37 0.38 0.35 0.30 0.29 0.29 0.29 0.29 0.31"}, "peaks_in_eV_(and_Mb)": {"r²SCAN, whole hole": "535.1 (1.42), 541.8 (0.49)", "r²SCAN, half a hole": "537.7 (1.37), 541.6 (0.67)", "LAK, whole hole": "535.2 (1.41), 537.4 (1.00), 542.0 (0.47)"}, "edge_eV": {"r²SCAN, whole hole": 533.28, "r²SCAN, half a hole": 533.38, "LAK, whole hole": 533.26}, "mean_energy_eV": {"r²SCAN, whole hole": 538.69, "r²SCAN, half a hole": 539.23, "LAK, whole hole": 538.67}}], "mean_spectrum_of_those_atoms": {"cross-section_in_Mb_at_every_0.5_eV_from_528_eV": {"r²SCAN, whole hole": "0.00 0.00 0.00 0.00 0.00 0.00 0.01 0.03 0.09 0.21 0.42 0.72 1.01 1.12 1.08 0.98 0.84 0.78 0.78 0.77 0.76 0.73 0.68 0.66 0.65 0.62 0.61 0.59 0.54 0.47 0.43 0.42 0.40 0.38 0.36 0.35 0.34 0.33 0.32 0.32 0.32", "r²SCAN, half a hole": "0.00 0.00 0.00 0.00 0.00 0.01 0.02 0.05 0.10 0.20 0.34 0.54 0.75 0.93 1.07 1.08 0.98 0.93 0.93 0.93 0.93 0.89 0.85 0.83 0.80 0.80 0.81 0.78 0.71 0.62 0.57 0.55 0.51 0.47 0.44 0.43 0.42 0.39 0.38 0.37 0.37", "LAK, whole hole": "0.00 0.00 0.00 0.00 0.00 0.00 0.01 0.04 0.10 0.23 0.44 0.72 0.99 1.09 1.06 0.97 0.83 0.76 0.75 0.74 0.73 0.70 0.65 0.63 0.61 0.59 0.59 0.57 0.52 0.46 0.42 0.41 0.40 0.37 0.36 0.34 0.34 0.33 0.31 0.31 0.31"}, "peaks_in_eV_(and_Mb)": {"r²SCAN, whole hole": "534.5 (1.12)", "r²SCAN, half a hole": "535.2 (1.10)", "LAK, whole hole": "534.5 (1.09)"}, "edge_eV": {"r²SCAN, whole hole": 532.63, "r²SCAN, half a hole": 532.71, "LAK, whole hole": 532.57}, "mean_energy_eV": {"r²SCAN, whole hole": 538.83, "r²SCAN, half a hole": 539.28, "LAK, whole hole": 538.8}}, "run_times": ["r²SCAN ground state, with core levels and field gradients, in VASP (174 atoms): 408 s on 16 vCPUs (AMD EPYC).", "r²SCAN single point with a core hole, and its absorption at that density, in VASP, 8 runs (174 atoms): 1,236 to 2,159 s each on 16 vCPUs (AMD EPYC, Intel Xeon).", "r²SCAN single point with half a core hole, and its absorption at that density, in VASP, 8 runs (174 atoms): 1,232 to 2,223 s each on 16 vCPUs (AMD EPYC, Intel Xeon).", "LAK single point with a core hole, and its absorption at that density, in VASP, 8 runs (174 atoms): 1,178 to 1,983 s each on 16 vCPUs (AMD EPYC, Intel Xeon).", "LAK ground state, with core levels and field gradients, in VASP (174 atoms): 816 s on 16 vCPUs (AMD EPYC)."]}